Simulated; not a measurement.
{"formula": "Pb2HgI4", "space_group": "R-3m", "property": "spin–orbit splittings at the band edges", "method": {"name": "r²SCAN with spin–orbit coupling", "program": "dft", "known_error": "In our tests on 11 semiconductors with no atom heavier than tellurium, r²SCAN's split-off energies were typically 5% under the measured ones (in Carrier and Wei, arXiv:cond-mat/0403409), while its gaps are usually too narrow, and its spin splittings have had only one test against measurement (Sakano et al., arXiv:1205.3005)."}, "notes": ["The bands, and so the gap, were made self-consistent with spin–orbit coupling, with no atom moved.", "The crystal has an inversion, which with time reversal keeps every level twofold, so no band's spins are split.", "The ground state's gap with the coupling is from another run, whose band edges were sought in another way.", "Coordinates of k are in the reciprocal axes of the conventional cell.", "The remaining notes are on the crystal's structure and ground state.", "Without spin–orbit coupling, the gap in r²SCAN+rVV10 of a halide of Tl or Pb is typically about 10% too narrow.", "With spin–orbit coupling a gap in r²SCAN+rVV10 is usually too narrow, so it needn't be nearer the real one than the gap without."], "values": {"r²SCAN_gap_without_the_coupling_eV": 2.25, "r²SCAN_gap_with_the_coupling_eV": 1.46, "valence_top_at": "zone-boundary point k = (0, 0, 1.5)", "conduction_bottom_at": "zone-boundary point k = (0, 0, 1.5)", "valence_spin_splitting_meV": 0, "valence_spin_splitting_coefficient_α_eV_Å": 0, "conduction_spin_splitting_meV": 0, "conduction_spin_splitting_coefficient_α_eV_Å": 0}, "structure": {"cell": {"a": 4.531, "c": 49.687}, "sites": [["Pb", "6c", 0, 0, 0.4286], ["Hg", "3a", 0, 0, 0], ["I", "6c", 0, 0, 0.1335], ["I", "6c", 0, 0, 0.2763]], "relaxed_in": "r²SCAN+rVV10", "starting_structure": "a calculated one from the Alexandria database"}, "ground_state": {"method": "r²SCAN+rVV10", "program": "dft", "energy_above_hull_meV_per_atom": 57, "magnetic_order": "none"}, "notes_on_the_results": {"notes": ["Without the coupling, neither edge is a threefold level that lies clear of the other bands, so no split-off energy is given."]}, "run_times": {"this_property": ["r²SCAN single point, 2 runs (7 atoms): 11 s (49 k-points) and 14 s (128 k-points) on 4 vCPUs (Intel Xeon).", "r²SCAN single point with band energies, 2 runs (7 atoms, 49 k-points): 15 s (bands at 19 k-points) and 19 s (bands at 35 k-points) on 4 vCPUs (Intel Xeon).", "r²SCAN+SOC single point with band energies (7 atoms, 49 k-points, with a search for the band edges over many further k-points): 15 s on 16 vCPUs (Intel Xeon).", "Together these used 7.9 vCPU-minutes."]}}